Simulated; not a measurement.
{"material": "amorphous SiO₂/largely crystalline HfO₂ with an oxide layer of 75% Tl and 25% La", "family": "dipole layers between amorphous silica and largely crystalline hafnia", "design": {"dopant": "Tl", "codopant": "La", "share": 25}, "added_cations_1e14_per_cm2": {"La": 1.81, "Tl": 5.44}, "method": "Learned potentials made this structure. NEP89 quenched the two films, and PET-MAD relaxed them, and then, with every mass set to 25 u, melted the middle of the stack at 5000 K, held it at 3200 K for 4.5 ps, cooled it to 1400 K in 9 ps and then to 100 K, and relaxed it. r²SCAN at 500 eV (PAW, Γ point, dipole correction) then relaxed it for up to 12 steps, towards 0.12 eV/Å. Atoms tagged 0 stayed where the potentials put them, and those tagged 2 moved as one body. The undoped stacks' and crystalline oxides' values were calculated beforehand in the DFT code, with the same PAW files. A threshold shift is the vacuum step of a blank, which is the same stack with a layer of HfO₂, less this stack's.", "check_against_measurements": "This method missed its check: for six elements, differences between mean shifts were 0.32 V off, where 0.25 was allowed and predicting no change gives 0.44. That supports a large change's direction, and not its size. The other quantities are unchecked. No measured shift was compared for Tl.", "limits": "There is no silicon channel, gate metal or fixed charge, and the layer was put at the interface by hand. The potentials have no explicit long-range electrostatics. PET-MAD's energies favour large dipoles more than r²SCAN's do, so it probably exaggerates differences between layers. The slab's free faces can set its gap. The melt's height is fixed by an assumed volume for each oxide, which the added thickness mostly repeats.", "note": "This is one small glass. Its step scatters from glass to glass by 0.6 to 1.2 V, depending on the layer, so only the mean of many is a prediction. A state's shares are as the DFT code divides it among the atoms, and another division would give other shares.", "zero_of_the_shifts": "The blank only adds HfO₂ to HfO₂, which should shift nothing, yet its vacuum step lies 0.26 ± 0.05 V from that of the stack with no layer, for an unknown cause. So the zero of these shifts is unsure by about that much, and those from the blank were mostly more negative than the measured ones.", "threshold_shift_of_all_cells_V": {"mean": -1.09, "standard_error": 0.087, "cells": 125, "mean_from_the_stack_with_no_layer": -0.82}, "r2SCAN": {"vacuum_step_hafnia_less_silica_eV": -1.312, "slab_gap_eV": 3.533, "highest_filled_state_shares": {"O": 0.92, "Si": 0.04, "Hf": 0.0, "La": 0.0, "Tl": 0.03}, "lowest_empty_state_shares": {"O": 0.32, "Si": 0.01, "Hf": 0.11, "La": 0.01, "Tl": 0.55}, "threshold_shift_V": -0.583, "largest_force_left_eV_per_angstrom": 0.119, "dopants": {"La": {"effective_coordination_number": 4.23, "oxygen_bond_angstrom": 2.371, "share_of_its_oxygens_on_Si": 0.5, "share_of_its_oxygens_on_Hf": 0.62}, "Tl": {"effective_coordination_number": 4.7, "oxygen_bond_angstrom": 2.733, "share_of_its_oxygens_on_Si": 0.62, "share_of_its_oxygens_on_Hf": 0.46}}, "Si_O_Si_bridges": 46, "oxygens_on_one_Si": 6, "O_O_bonds": 0}, "structure_from_the_learned_potentials": {"cell_angstrom": [10.5, 10.5, 29.0], "elements": "O O O O Si Si O Si Si Si Si O O Si O O O O Si O O O Si O O O Si Si O Si Si Si Si O O O O Si O O O Si O Si O O O O Si O O O O O O Si Si O Si O O O O O Si O O O O Si O O Hf O O O O O O O O O O O O O O Hf O Hf O Hf O O Hf O O O O O Hf Hf O Hf O O O O O Hf O Hf Hf Hf O Hf O Hf O Hf O O O O O O Hf Hf Hf O Hf O O O Hf Hf Hf O O O O Hf Hf O La O Tl Tl Tl O La Tl Tl O O O O Tl", "tags": "11100110101111110100100100100100010101110111101110000011010011101010010111211112112221122211221212112121222222211222121212121112221211212112111211111111111111", "positions_angstrom": [[1.656, 3.708, 10.965], [1.139, 7.781, 13.903], [1.284, 6.317, 10.921], [1.158, 9.436, 7.318], [10.282, 9.322, 8.124], [6.955, 5.803, 12.366], [9.937, 8.446, 15.7], [3.871, 9.848, 6.632], [1.02, 3.09, 12.366], [7.702, 5.45, 6.583], [3.826, 0.172, 9.546], [4.27, 6.696, 10.744], [2.238, 8.82, 11.727], [0.958, 7.863, 15.493], [4.878, 8.211, 12.775], [1.874, 1.736, 12.666], [6.388, 6.367, 6.384], [10.28, 7.923, 11.896], [8.786, 3.986, 8.976], [4.925, 8.612, 6.462], [10.228, 4.611, 9.414], [4.45, 1.598, 8.953], [5.206, 7.167, 7.145], [8.476, 9.904, 11.586], [5.641, 7.363, 8.71], [8.546, 9.056, 5.544], [4.255, 6.774, 12.349], [4.771, 2.083, 7.44], [7.656, 3.997, 5.849], [1.211, 4.998, 10.026], [1.164, 9.407, 5.706], [3.706, 4.853, 8.04], [9.131, 0.048, 5.947], [4.945, 4.839, 9.129], [3.899, 6.18, 7.104], [8.042, 3.394, 10.275], [9.299, 10.493, 7.576], [8.356, 3.119, 11.835], [6.221, 10.283, 12.943], [5.364, 5.657, 12.901], [9.624, 7.906, 7.663], [10.003, 9.378, 11.311], [2.8, 6.466, 12.872], [7.781, 0.262, 12.782], [4.89, 9.977, 10.592], [0.422, 7.996, 5.298], [2.532, 0.574, 10.419], [6.806, 5.99, 10.745], [5.498, 6.218, 9.826], [3.931, 3.467, 7.208], [6.352, 2.299, 7.308], [4.395, 0.877, 6.397], [0.125, 0.099, 5.24], [2.744, 9.601, 5.447], [1.786, 9.201, 16.108], [2.095, 0.059, 11.95], [9.46, 7.758, 6.028], [1.43, 6.431, 16.176], [7.792, 2.586, 6.654], [8.871, 6.288, 5.807], [7.684, 4.36, 12.662], [7.571, 1.818, 12.348], [7.681, 6.94, 13.155], [8.246, 1.367, 5.665], [4.864, 9.738, 12.225], [8.867, 2.793, 7.865], [1.135, 4.112, 13.587], [2.251, 5.004, 8.739], [7.91, 5.144, 8.189], [1.402, 7.462, 12.239], [3.472, 9.816, 8.22], [10.353, 9.46, 9.717], [1.623, 2.529, 18.023], [3.027, 7.79, 18.103], [1.323, 9.506, 23.757], [5.701, 1.006, 18.023], [0.468, 4.367, 17.955], [8.114, 7.85, 18.118], [7.032, 6.1, 16.153], [6.565, 6.007, 23.76], [2.962, 9.575, 20.059], [5.576, 6.688, 18.926], [1.637, 7.755, 21.94], [9.38, 9.51, 23.707], [9.377, 6.015, 23.714], [8.208, 0.837, 18.105], [2.957, 4.22, 18.007], [5.418, 0.758, 23.328], [4.168, 4.265, 21.747], [8.01, 6.011, 22.238], [5.455, 9.488, 19.565], [4.228, 7.833, 19.687], [4.167, 0.758, 21.742], [6.893, 4.26, 21.944], [7.186, 5.904, 18.118], [6.892, 0.759, 21.944], [3.112, 5.964, 20.03], [4.123, 6.018, 23.705], [8.273, 5.971, 20.008], [0.305, 5.996, 19.864], [5.422, 4.259, 23.332], [4.301, 0.813, 19.58], [6.892, 7.76, 21.946], [4.234, 4.161, 19.572], [1.641, 0.758, 21.94], [9.42, 0.759, 21.754], [9.379, 2.509, 23.709], [6.566, 9.51, 23.76], [1.638, 4.262, 21.934], [2.755, 9.507, 22.224], [4.124, 9.51, 23.697], [9.647, 0.71, 19.588], [1.671, 9.487, 18.333], [0.175, 0.757, 23.335], [9.419, 4.262, 21.755], [5.417, 7.759, 23.332], [1.193, 2.355, 16.097], [0.176, 4.258, 23.335], [0.489, 7.781, 18.174], [0.173, 7.756, 23.338], [0.351, 0.514, 17.806], [1.322, 6.004, 23.758], [8.25, 9.542, 20.073], [1.322, 2.511, 23.751], [5.794, 4.218, 18.216], [2.996, 2.53, 20.005], [6.947, 2.541, 18.645], [2.758, 6.009, 22.227], [8.008, 9.509, 22.236], [4.125, 2.51, 23.696], [9.691, 4.259, 19.602], [6.566, 2.509, 23.756], [8.532, 0.065, 14.199], [2.935, 0.779, 18.053], [8.01, 2.509, 22.234], [9.571, 7.782, 19.626], [2.757, 2.511, 22.222], [5.502, 2.497, 20.044], [8.288, 2.497, 20.148], [9.42, 7.756, 21.754], [0.281, 9.539, 19.886], [1.641, 6.035, 18.291], [6.985, 9.679, 18.274], [4.167, 7.758, 21.744], [0.173, 0.416, 15.369], [3.6, 0.076, 12.804], [10.044, 4.433, 15.421], [3.02, 4.452, 14.819], [4.203, 2.888, 11.505], [6.252, 9.216, 16.489], [7.8, 8.152, 15.033], [4.553, 0.589, 15.756], [6.545, 3.966, 15.263], [0.268, 2.447, 19.591], [8.303, 4.103, 18.093], [0.429, 10.459, 12.135], [9.914, 2.878, 12.117], [4.342, 7.458, 15.927]]}, "structure_after_r2SCAN": {"cell_angstrom": [10.5, 10.5, 29.0], "elements": "O O O O Si Si O Si Si Si Si O O Si O O O O Si O O O Si O O O Si Si O Si Si Si Si O O O O Si O O O Si O Si O O O O Si O O O O O O Si Si O Si O O O O O Si O O O O Si O O Hf O O O O O O O O O O O O O O Hf O Hf O Hf O O Hf O O O O O Hf Hf O Hf O O O O O Hf O Hf Hf Hf O Hf O Hf O Hf O O O O O O Hf Hf Hf O Hf O O O Hf Hf Hf O O O O Hf Hf O La O Tl Tl Tl O La Tl Tl O O O O Tl", "tags": "11100110101111110100100100100100010101110111101110000011010011101010010111211112112221122211221212112121222222211222121212121112221211212112111211111111111111", "positions_angstrom": [[1.566, 3.684, 10.951], [1.046, 7.836, 13.812], [1.237, 6.322, 10.857], [1.158, 9.436, 7.318], [10.282, 9.322, 8.124], [6.867, 5.756, 12.36], [9.448, 8.433, 15.325], [3.871, 9.848, 6.632], [0.862, 3.067, 12.316], [7.702, 5.45, 6.583], [3.782, 0.19, 9.536], [4.208, 6.689, 10.708], [2.148, 8.818, 11.642], [0.475, 7.921, 15.304], [4.753, 8.161, 12.772], [1.734, 1.726, 12.66], [6.388, 6.367, 6.384], [10.181, 7.882, 11.808], [8.786, 3.986, 8.976], [4.925, 8.612, 6.462], [10.215, 4.602, 9.396], [4.45, 1.598, 8.953], [5.206, 7.167, 7.145], [8.385, 9.89, 11.542], [5.641, 7.363, 8.71], [8.546, 9.056, 5.544], [4.145, 6.718, 12.31], [4.771, 2.083, 7.44], [7.656, 3.997, 5.849], [1.19, 4.986, 9.999], [1.164, 9.407, 5.706], [3.706, 4.853, 8.04], [9.131, 0.048, 5.947], [4.94, 4.835, 9.13], [3.899, 6.18, 7.104], [7.963, 3.43, 10.224], [9.299, 10.493, 7.576], [8.216, 3.073, 11.764], [6.118, 10.183, 12.913], [5.256, 5.597, 12.843], [9.624, 7.906, 7.663], [9.911, 9.358, 11.285], [2.68, 6.451, 12.821], [7.619, 0.284, 12.664], [4.809, 9.954, 10.587], [0.422, 7.996, 5.298], [2.476, 0.6, 10.403], [6.762, 6.015, 10.753], [5.466, 6.223, 9.821], [3.931, 3.467, 7.208], [6.352, 2.299, 7.308], [4.395, 0.877, 6.397], [0.125, 0.099, 5.24], [2.744, 9.601, 5.447], [1.219, 9.279, 15.99], [1.999, 0.039, 11.911], [9.46, 7.758, 6.028], [0.836, 6.486, 16.034], [7.792, 2.586, 6.654], [8.871, 6.288, 5.807], [7.589, 4.307, 12.621], [7.329, 1.785, 12.121], [7.566, 6.866, 13.207], [8.246, 1.367, 5.665], [4.742, 9.686, 12.202], [8.867, 2.793, 7.865], [0.863, 4.133, 13.502], [2.251, 5.004, 8.739], [7.91, 5.144, 8.189], [1.311, 7.459, 12.164], [3.472, 9.816, 8.22], [10.331, 9.49, 9.715], [0.986, 2.649, 17.941], [2.368, 7.878, 17.925], [0.587, 9.647, 23.539], [5.033, 1.102, 17.877], [-0.194, 4.451, 17.808], [7.349, 7.956, 17.914], [6.22, 6.284, 16.034], [5.83, 6.149, 23.542], [2.268, 9.678, 19.869], [4.777, 6.386, 19.103], [0.902, 7.897, 21.722], [8.645, 9.652, 23.489], [8.641, 6.156, 23.496], [7.545, 0.994, 17.886], [2.305, 4.403, 17.825], [4.682, 0.899, 23.11], [3.432, 4.406, 21.529], [7.274, 6.152, 22.02], [4.75, 9.51, 19.27], [3.543, 7.902, 19.495], [3.432, 0.899, 21.524], [6.158, 4.401, 21.726], [6.416, 5.982, 17.986], [6.157, 0.9, 21.726], [2.296, 6.107, 19.859], [3.388, 6.159, 23.487], [7.538, 6.117, 19.814], [-0.454, 6.145, 19.661], [4.686, 4.401, 23.114], [3.609, 0.947, 19.388], [6.156, 7.901, 21.728], [3.621, 4.396, 19.33], [0.905, 0.899, 21.722], [8.684, 0.9, 21.536], [8.644, 2.65, 23.491], [5.831, 9.651, 23.542], [0.902, 4.403, 21.716], [2.02, 9.648, 22.006], [3.389, 9.652, 23.479], [8.962, 0.854, 19.375], [0.994, 9.603, 18.167], [-0.561, 0.899, 23.117], [8.683, 4.403, 21.537], [4.682, 7.9, 23.114], [0.815, 2.53, 15.941], [-0.56, 4.4, 23.118], [-0.219, 7.914, 17.965], [-0.563, 7.898, 23.12], [-0.253, 0.707, 17.637], [0.586, 6.145, 23.54], [7.532, 9.691, 19.847], [0.587, 2.652, 23.533], [5.094, 4.26, 17.84], [2.302, 2.663, 19.764], [6.258, 2.664, 18.418], [2.022, 6.15, 22.009], [7.272, 9.651, 22.018], [3.389, 2.651, 23.478], [8.987, 4.389, 19.409], [5.831, 2.65, 23.538], [8.334, 0.27, 14.096], [2.299, 0.864, 17.868], [7.274, 2.65, 22.016], [8.845, 7.914, 19.407], [2.021, 2.652, 22.004], [4.807, 2.683, 19.811], [7.575, 2.649, 19.932], [8.684, 7.897, 21.536], [-0.435, 9.668, 19.68], [0.943, 6.156, 18.138], [6.304, 9.848, 18.046], [3.431, 7.899, 21.526], [-0.073, 0.593, 15.064], [3.488, 0.045, 12.783], [9.583, 4.582, 15.172], [2.615, 4.25, 14.971], [4.127, 2.891, 11.523], [5.617, 9.412, 16.247], [7.241, 8.241, 14.954], [3.94, 0.723, 15.594], [6.0, 4.092, 15.166], [-0.434, 2.581, 19.462], [7.601, 4.286, 17.893], [0.34, 10.41, 12.16], [9.764, 2.742, 12.047], [3.636, 7.564, 15.586]]}, "run_times": ["melt and quench of 2 cells with the learned potential PET-MAD, 64 runs (158 atoms): 2,806 to 4,915 s each on 4 vCPUs (AMD EPYC, Intel Xeon).", "r²SCAN relaxation, 125 runs (158 atoms): 82 to 870 s each on 16 vCPUs (AMD EPYC, Intel Xeon).", "HSE06 single point, 4 runs (158 atoms): 416 to 994 s each on 16 vCPUs (AMD EPYC, Intel Xeon)."]}